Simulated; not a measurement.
{"formula": "ScMgAgGa", "space_group": "F-43m", "property": "orbital make-up of the electronic states", "method": {"name": "r²SCAN, with Löwdin's projections of the states", "program": "our DFT code", "known_error": "In our tests on 61 crystals, our DFT code and VASP agreed within 0.05 eV on a centre and 1 point on a share nine times in ten, but another choice of orbitals often changes a share by 10 to 60% of itself, and typically moves a centre by 0.1 eV, or by 0.3 for an early metal's d and 0.7 for a metal's p."}, "notes": ["Our DFT code projects the states on free atoms' orbitals, made orthogonal by Löwdin's method, and our own script averages over energy, so counts and shares are approximate.", "A shell's centre is the mean energy of the middle 80% of its filled states, over all its element's atoms, and its marks are the means around their 10% and 90% points. Its count includes its share of the bonds, so a formally empty shell has one too.", "Energies are from the Fermi level, and states are counted down to −12 eV, or −17 for Sc 3d, Ga 4s and Ga 4p. A shell may have gaps between its marks, so its centre is a mean and needn't be a level. Weight in a distant band can pull a mark far out, and the centre too.", "Densities of states are of both spins, and are converged to about 5%, except beside narrow peaks and in dips. Those at the Fermi level are averaged over about 0.1 eV, so beside a steep edge they take in its tail.", "The rest of the states lies in shells that aren't named, such as most elements' outer s, or in no orbital, as between the atoms. Most metals' empty p shells aren't projected on, so their neighbours' counts and shares take in part of that weight.", "The d shell of Sc is wide enough to take in part of the neighbours' states, so its weight in the filled states and at the Fermi level can be too high."], "values": {"filled_shells": {"Sc 3d": {"electrons_per_atom": 2.0, "centre_eV": -2.01, "lower_mark_eV": -5.6, "upper_mark_eV": -0.4}, "Ag 4d": {"electrons_per_atom": 9.8, "centre_eV": -5.56, "lower_mark_eV": -5.9, "upper_mark_eV": -4.9}, "Ga 4s": {"electrons_per_atom": 1.4, "centre_eV": -6.64, "lower_mark_eV": -8.2, "upper_mark_eV": -3.1}, "Ga 4p": {"electrons_per_atom": 3.1, "centre_eV": -2.56, "lower_mark_eV": -5.5, "upper_mark_eV": -0.8}}, "states_at_the_fermi_level_per_eV_per_atom": 0.33, "mean_states_per_eV_per_atom_in_ranges_from_the_fermi_level": {"−1.5 to 0 eV": 0.42, "−0.3 to 0 eV": 0.28, "0 to 0.3 eV": 0.48, "0 to 1.5 eV": 0.71}, "shares_at_the_fermi_level_percent": {"Sc 3d": 51, "Ga 4p": 21, "Ag 4d": 3, "Ga 4s": 1, "the rest": 23}, "states_at_the_fermi_level_per_eV_per_atom_of_its_element": {"Sc 3d": 0.69, "Ag 4d": 0.04, "Ga 4s": 0.014, "Ga 4p": 0.29}}, "structure": {"cell": {"a": 6.661}, "sites": [["Sc", "4a", 0, 0, 0], ["Mg", "4b", 0.5, 0.5, 0.5], ["Ag", "4c", 0.25, 0.25, 0.25], ["Ga", "4d", 0.75, 0.75, 0.75]], "relaxed_in": "r²SCAN", "starting_structure": "a calculated one from the Open Quantum Materials Database"}, "ground_state": {"method": "r²SCAN", "program": "our DFT code", "energy_above_hull_meV_per_atom": 50, "magnetic_order": "none"}, "notes_on_the_results": {"notes": ["Within 1.5 eV of the Fermi level the density of states, per eV and atom and averaged over about 0.1 eV, is highest (2.32) at +1.40 eV. Within 1.5 eV of the Fermi level it is lowest (0.20) at +0.50 eV."]}, "run_times": {"this_property": ["Our DFT code, r²SCAN single point with density of states (4 atoms, 9×9×9 k-mesh, 17×17×17 k-mesh for the density of states): 13 s on 4 vCPUs (AMD EPYC)."]}}